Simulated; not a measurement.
{"formula": "Tl2Cu2USe4", "space_group": "C2/m", "property": "relaxed structure and formation energy", "method": {"name": "r²SCAN+rVV10", "program": "dft", "known_error": "On compounds of Pa to Cm in our tests, with or without rVV10, it missed over 50 measured formation enthalpies by 0.07 to 0.08 eV per atom and 147 volumes by 2.2% on average. Its competing phases and elements may have used any of our builds. Put on one zero, their energies agreed within 0.13 meV per atom in nine of ten, but about one magnetic run in fifty ended in another state."}, "notes": ["A learned potential took the relaxation's first steps, and DFT finished it. No distortion of lower symmetry was looked for, except any that an order of spins or orbitals brings, so the crystal may be unstable against one.", "The values with spin–orbit coupling rest on a further run, with no atom moved and the spins started along c. All the others leave it out. With Pa to Cm we haven't tested the coupling's effect on the formation energy against measurement, and it can differ much between functionals and between programs.", "The hull is built from a list of measured and predicted phases of these elements, in the same method. Most of those were relaxed by a learned potential and then loosely by DFT, which in a few left the potential's cell as it was.", "In our tests the cohesive energies of 22 transition metals missed by 0.4 eV per atom on average, and a compound carries its elements' errors in proportion.", "In our tests the cohesive energies of Th to Cm missed by up to 1 eV per atom.", "Without spin–orbit coupling, which lowers free atoms of Tl, Pb, Bi and Po, the cohesive energy is too high.", "A label such as Se1 counts that element's sites, in the structure's order.", "The formation energy is relative to hcp Tl, fcc Cu, α-U and trigonal Se.", "Our list of phases has no other structure of this formula, so none was compared.", "A partly filled 5f shell has several states in r²SCAN, and a calculation can end in one that is up to 0.1 eV per atom above the lowest, with another gap and another ranking of the magnetic orders.", "The moments on uranium are the spins alone, without the orbital moment, which opposes the spin and is usually as large or larger. The real moments on uranium, and their order, may be quite different, or they may vanish.", "Uranium has no stable isotope, so this crystal is radioactive.", "Its two gaps alone don't show whether spin–orbit coupling has inverted the bands.", "With spin–orbit coupling a gap in r²SCAN+rVV10 is usually too narrow, unless the bands are inverted, so it needn't be nearer the real one than the gap without.", "r²SCAN+rVV10 can choose the wrong magnetic order, or give one to a crystal that really has none."], "structure": {"cell": {"a": 14.67, "b": 4.058, "c": 7.881, "beta": 109.3}, "sites": [["Tl", "4i", 0.137, 0, 0.5671], ["Cu", "4i", 0.3158, 0, 0.0098], ["U", "2a", 0, 0, 0], ["Se", "4i", 0.2008, 0, 0.1808], ["Se", "4i", 0.4763, 0, 0.2369]], "relaxed_in": "r²SCAN+rVV10", "before_relaxation": {"source": "a calculated one from the Alexandria database", "space_group": "C2/m", "cell": {"a": 14.786, "b": 4.077, "c": 8.063, "beta": 108.74}, "sites": [["Tl", "4i", 0.138, 0, 0.5762], ["Cu", "4i", 0.3168, 0, 0.0099], ["U", "2a", 0, 0, 0], ["Se", "4i", 0.1992, 0, 0.1789], ["Se", "4i", 0.4771, 0, 0.231]]}}, "values": {"formation_energy_eV_per_atom": -0.785, "energy_above_hull_meV_per_atom": 1, "cohesive_energy_eV_per_atom": 4.09, "band_gap_eV": 0.31, "gap_is_direct": false, "least_direct_gap_eV": 0.37, "density_g_per_cm3": 8.17, "volume_Å3_per_atom": 24.6, "magnetic_order": "ferromagnetic", "kind_of_order_is_decided_in_this_method": true, "net_moment_μB_per_formula_unit": 2.0, "formation_energy_with_spin_orbit_eV_per_atom": -0.752, "band_gap_with_spin_orbit_eV": 0.1, "dimensions_of_bonding": 3, "is_polar": false, "nearest_neighbours_Å": {"Cu–Se": 2.44, "U–Se": 2.82, "Tl–Se": 3.26}, "neighbours": {"Tl": "7 Se at 3.26 to 3.52 Å", "Cu": "4 Se (1 at 2.44, 1 at 2.48 and 2 at 2.49 Å) and 2 Cu at 2.77 Å [CuSe₄ tetrahedron, angles 105 to 112°]", "U": "6 Se (2 at 2.82 and 4 at 2.86 Å) [USe₆ octahedron]", "Se1": "3 Cu (1 at 2.48 and 2 at 2.49 Å), 1 U at 2.82 Å and 3 Tl (2 at 3.26 and 1 at 3.47 Å)", "Se2": "1 Cu at 2.44 Å, 2 U at 2.86 Å and 4 Tl (2 at 3.31 and 2 at 3.52 Å)"}, "shortest_distances_of_other_pairs_Å": {"Cu–U": 3.4, "Tl–Cu": 3.61, "Tl–Tl": 3.8}, "lowest_mixture_of_other_formulas": [{"formula": "Tl3Cu4USe6", "space_group": "P2_1/c", "share_of_atoms": 0.444, "formation_energy_eV_per_atom": -0.629}, {"formula": "TlCuUSe3", "space_group": "Cmcm", "share_of_atoms": 0.381, "formation_energy_eV_per_atom": -1.009, "structure_is_by_analogy": true}, {"formula": "Tl4USe4", "space_group": "C2/m", "share_of_atoms": 0.143, "formation_energy_eV_per_atom": -0.854, "structure_is_from": "Alexandria"}, {"formula": "Cu", "share_of_atoms": 0.032}], "energy_above_that_mixture_meV_per_atom": 1}, "notes_on_the_results": {"notes": ["Through its 7 Se, Tl shares faces with 3 Tl and 1 U, edges with 4 Tl, 3 Cu and 1 U, and corners with 7 Cu and 6 U. Through its 4 Se, Cu shares edges with 3 Tl, 2 Cu and 2 U, and corners with 7 Tl, 2 Cu (Cu–Se–Cu 109°) and 1 U. Through its 6 Se, U shares faces with 2 Tl, edges with 2 Tl, 4 Cu and 2 U, and corners with 12 Tl and 2 Cu.", "The band gap is indirect, from the zone-boundary point k = (0, 0, 0.5) to a point near k = (1, 0.39, 0). Both edges of the gap belong to the majority spin. The least direct gap within one spin lies at the zone-boundary point k = (1, 0, −0.5). r²SCAN puts the filled 5f levels of uranium too high and the empty ones too low, so the real gap may be much wider than r²SCAN's. Here k is in the reciprocal axes of the conventional cell."]}, "run_times": {"relaxation_and_ground_state": ["The learned potential PET-OMat, first guess at the structure, which DFT may not use (9 atoms): 7 s on 4 vCPUs (AMD EPYC).", "r²SCAN+rVV10 single point, 7 runs (9 atoms): from 19 s (60 k-points, light settings) to 26 s (72 k-points, spin-polarised, light settings) on 4 vCPUs (Intel Xeon), summing to 2.6 min.", "r²SCAN+rVV10 single point, 6 runs (spin-polarised): from 11 s (18 atoms, 30 k-points, light settings) to 75 s (18 atoms, 32 k-points, light settings) on 16 vCPUs, summing to 3.7 min.", "r²SCAN+rVV10 relaxation, 7 runs (spin-polarised): from 2.7 min (9 atoms, 192 k-points, 2 steps) to 26 min (18 atoms, 48 k-points, 8 steps) on 16 vCPUs (Intel Xeon), summing to 87 min.", "r²SCAN+rVV10 relaxation, 4 runs (18 atoms, spin-polarised): from 24 min (96 k-points, 2 steps) to 44 min (48 k-points, 7 steps) on 32 vCPUs (Intel Xeon), summing to 2.4 h.", "r²SCAN+rVV10 single point (18 atoms, 100 k-points, spin-polarised): 21 min on 16 vCPUs (Intel Xeon).", "r²SCAN+rVV10 single point (18 atoms, 96 k-points, spin-polarised): 15 min on 32 vCPUs (Intel Xeon).", "r²SCAN+rVV10 single point with band energies, 4 runs (9 atoms, spin-polarised): from 15 s (60 k-points, bands at 18 k-points) to 59 s (192 k-points, bands at 179 k-points) on 16 vCPUs (Intel Xeon), summing to 2.1 min.", "r²SCAN+rVV10+SOC single point with band energies, 2 runs (9 atoms, 60 k-points): 46 s (bands at 18 k-points) and 71 s (with a search for the band edges over many further k-points) on 16 vCPUs (Intel Xeon).", "Together these used 114 vCPU-hours."]}}